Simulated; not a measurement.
{"formula": "AlTe", "space_group": "R-3m", "property": "Bader charges", "method": {"name": "r²SCAN+rVV10, with Bader's analysis of the density", "program": "our DFT code", "known_error": "In our tests on over 100 crystals, our DFT code's and VASP's mean charges of an element differed by 0.01 e in the median, and by about 0.3 e at most, in perchlorates, where our DFT code's match a calculation with all the electrons."}, "notes": ["A Bader charge is not an oxidation state: in a salt it's usually smaller, and in an alloy it also counts how the atoms share the space.", "Our own script averages the atoms' charges, and gives any maximum of the density on a bond between two like atoms of a non-metal or metalloid to those atoms.", "The values leave out spin–orbit coupling.", "The remaining notes are on the crystal's structure and ground state.", "The gap in r²SCAN+rVV10 is typically 20 to 30% too narrow, by our tests."], "caution": "Some of these results are doubtful; see the notes after them.", "values": {"mean_charges_e": {"Al": null, "Te": -1.34}, "mean_basin_volumes_Å3": {"Al": 11.4, "Te": 47.9}, "electrons_outside_the_atoms_per_formula_unit": null}, "structure": {"cell": {"a": 4.095, "c": 25.921}, "sites": [["Al", "6c", 0, 0, 0.0492], ["Te", "6c", 0, 0, 0.2356]], "relaxed_in": "r²SCAN+rVV10", "starting_structure": "a calculated one from the Alexandria database"}, "ground_state": {"method": "r²SCAN+rVV10", "program": "our DFT code", "energy_above_hull_meV_per_atom": 4, "magnetic_order": "none"}, "notes_on_the_results": {"notes": ["The density has maxima away from the nuclei, whose 0.37 electrons per formula unit belong to no atom.", "Some are so faint that a small change of the density could remove them. Al has +1.70 e with them and about +1.34 without, so its charge is not settled.", "The basins leave out 5% of the cell, where the density is under 0.001 electrons per bohr³ or belongs to no atom.", "The remaining notes are on the crystal's structure and ground state.", "The crystal's relaxation began in space group C2/m with 4 atoms in the primitive cell, and ended within 0.03 Å of the higher symmetry of space group R-3m."]}, "run_times": {"this_property": ["Our DFT code, r²SCAN+rVV10 single point with Bader charges (4 atoms, 288 k-points): 21 s on 4 vCPUs (Intel Xeon)."]}}